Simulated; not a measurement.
{"series": "Crystals of Cr with 2 ligands bound by 1 C, 1 ligand bound by 3 C, 1 ligand bound by 5 C", "what_changes": "the ligands, or the crystal's form", "about": "These values are gathered from the members' own records, and the series may have further members that aren't given here. A pair of members is compared in the methods that have both. The methods disagree on it if two put it in opposite orders, each by more than any stated margin, and it's otherwise too close to tell if one is within that margin. Signs are counted likewise. A percentage is null where the mean size is within the margin. Agreement between methods doesn't show that they're right.", "quantities": [{"quantity": "the static energy of sublimation, in kJ/mol", "methods_and_checks": ["Plane-wave PAW DFT in VASP 6.6.1, at 520 eV, without spin–orbit coupling. rev-vdW-DF2 relaxed the crystal, with its cell and in its starting symmetry unless a mode at Γ proved clearly unstable, and the free molecule. r²SCAN-D4, r²SCAN+rVV10 and, in all but the dearest crystals, PBE0-D4 are single points on those structures. The compound is taken to stay this crystal and to evaporate whole: melting, other crystal forms, the loss of a ligand and decomposition weren't calculated, so a value doesn't show that it can be sublimed. In a check against measurements, rev-vdW-DF2 met our marks for enthalpies and temperatures, but missed our mark for changes between like compounds. They're mostly halides, carbonyls, cyclopentadienyls and β-diketonates, with no amide or alkoxide. Some vibrations, single points and gases' shapes were redone after its first scores. On 69 measured crystals the enthalpy's mean error was 13% in rev-vdW-DF2, 13% in r²SCAN-D4, 19% in r²SCAN+rVV10 and 11% in PBE0-D4, with biases of +8%, +3%, +17% and +3%. Part of that is the measurements', as two of one compound differ by 13% on average, in the 39 that have several. In rev-vdW-DF2 the change between 92 like pairs was off by 14 kJ/mol (81% of its mean size), with the right sign in 40 of the 53 changes of 10 kJ/mol or more. On 29, the kelvins at which a measured pressure is reached were off by 8%, 12%, 8% and 12%, in that order of methods, and the pressures by a mean 1.0, 1.6, 1.0 and 1.7 powers of ten. For the 16 metal-organics, hypothetical packings included, log10 of the calculated pressure over the measured one averaged +1.2, +1.9, +0.1 and +2.4, and 9 M(acac)3's entropies of sublimation were 12 to 20% too high, which r²SCAN+rVV10's high enthalpies offset. Hypothetical packings were off by 24% in 25 enthalpies and 15% in 6 temperatures, in rev-vdW-DF2. The worst temperature, ZrBr4's, was off by -44%."], "members": [{"member": "Cr(C5H5)(allyl)(CO)2 (C5H5 is c1cc[cH-]c1; allyl is C=C[CH2-]) in P2_1/c, COD 4075999", "rev-vdW-DF2": 94.6, "r²SCAN-D4": 86.4, "r²SCAN+rVV10": 98.3, "PBE0-D4": 82.3}, {"member": "Cr(C4H7)(C5H5)(CO)2 (C4H7 is C=C([CH2-])C; C5H5 is c1cc[cH-]c1) in P2_1/c, COD 4062528", "rev-vdW-DF2": 101.0, "r²SCAN-D4": 94.1, "r²SCAN+rVV10": 106.9, "PBE0-D4": 89.2}, {"member": "Cr(C6H9)(C5H5)(CO)2 (C6H9 is C1=CCCC[CH-]1; C5H5 is c1cc[cH-]c1) in P2_1/c, COD 4062529", "rev-vdW-DF2": 105.9, "r²SCAN-D4": 95.1, "r²SCAN+rVV10": 110.2, "PBE0-D4": 91.2}], "agreement": {"margin": 2.0, "all methods": {"on_each_member's_sign": {"agree": 3, "disagree": 0}, "on_each_pair's_order": {"agree": 2, "disagree": 0, "too_close_to_tell": 1}}, "r²SCAN-D4 against rev-vdW-DF2": {"on_each_member's_sign": {"agree": 3, "disagree": 0}, "on_each_pair's_order": {"agree": 2, "disagree": 0, "too_close_to_tell": 1}, "mean_difference": -8.63, "mean_absolute_difference_as_percent_of_the_mean_size": 8.6, "mean_absolute_difference_in_changes_between_members_as_percent_of_their_mean_size": 34.5}, "r²SCAN+rVV10 against rev-vdW-DF2": {"on_each_member's_sign": {"agree": 3, "disagree": 0}, "on_each_pair's_order": {"agree": 3, "disagree": 0}, "mean_difference": 4.63, "mean_absolute_difference_as_percent_of_the_mean_size": 4.6, "mean_absolute_difference_in_changes_between_members_as_percent_of_their_mean_size": 19.5}, "PBE0-D4 against rev-vdW-DF2": {"on_each_member's_sign": {"agree": 3, "disagree": 0}, "on_each_pair's_order": {"agree": 2, "disagree": 0, "too_close_to_tell": 1}, "mean_difference": -12.9, "mean_absolute_difference_as_percent_of_the_mean_size": 12.9, "mean_absolute_difference_in_changes_between_members_as_percent_of_their_mean_size": 25.7}}}, {"quantity": "the temperature at which the crystal's vapour pressure is 133 Pa, in K", "methods_and_checks": ["Plane-wave PAW DFT in VASP 6.6.1, at 520 eV, without spin–orbit coupling. rev-vdW-DF2 relaxed the crystal, with its cell and in its starting symmetry unless a mode at Γ proved clearly unstable, and the free molecule. r²SCAN-D4, r²SCAN+rVV10 and, in all but the dearest crystals, PBE0-D4 are single points on those structures. The compound is taken to stay this crystal and to evaporate whole: melting, other crystal forms, the loss of a ligand and decomposition weren't calculated, so a value doesn't show that it can be sublimed. Every method shares rev-vdW-DF2's harmonic vibrations. The crystal has no thermal expansion or disorder, which overstates the entropy of sublimation and the pressure. The gas is ideal, with one conformer and any mirror image. Above its melting point the real pressure is the liquid's, which is lower. In a check against measurements, rev-vdW-DF2 met our marks for enthalpies and temperatures, but missed our mark for changes between like compounds. They're mostly halides, carbonyls, cyclopentadienyls and β-diketonates, with no amide or alkoxide. Some vibrations, single points and gases' shapes were redone after its first scores. On 69 measured crystals the enthalpy's mean error was 13% in rev-vdW-DF2, 13% in r²SCAN-D4, 19% in r²SCAN+rVV10 and 11% in PBE0-D4, with biases of +8%, +3%, +17% and +3%. Part of that is the measurements', as two of one compound differ by 13% on average, in the 39 that have several. In rev-vdW-DF2 the change between 92 like pairs was off by 14 kJ/mol (81% of its mean size), with the right sign in 40 of the 53 changes of 10 kJ/mol or more. On 29, the kelvins at which a measured pressure is reached were off by 8%, 12%, 8% and 12%, in that order of methods, and the pressures by a mean 1.0, 1.6, 1.0 and 1.7 powers of ten. For the 16 metal-organics, hypothetical packings included, log10 of the calculated pressure over the measured one averaged +1.2, +1.9, +0.1 and +2.4, and 9 M(acac)3's entropies of sublimation were 12 to 20% too high, which r²SCAN+rVV10's high enthalpies offset. Hypothetical packings were off by 24% in 25 enthalpies and 15% in 6 temperatures, in rev-vdW-DF2. The worst temperature, ZrBr4's, was off by -44%."], "members": [{"member": "Cr(C5H5)(allyl)(CO)2 (C5H5 is c1cc[cH-]c1; allyl is C=C[CH2-]) in P2_1/c, COD 4075999", "rev-vdW-DF2": 353.0, "r²SCAN-D4": 320.0, "r²SCAN+rVV10": 368.0, "PBE0-D4": 304.0}, {"member": "Cr(C4H7)(C5H5)(CO)2 (C4H7 is C=C([CH2-])C; C5H5 is c1cc[cH-]c1) in P2_1/c, COD 4062528", "rev-vdW-DF2": 361.0, "r²SCAN-D4": 335.0, "r²SCAN+rVV10": 384.0, "PBE0-D4": 316.0}, {"member": "Cr(C6H9)(C5H5)(CO)2 (C6H9 is C1=CCCC[CH-]1; C5H5 is c1cc[cH-]c1) in P2_1/c, COD 4062529", "rev-vdW-DF2": 381.0, "r²SCAN-D4": 340.0, "r²SCAN+rVV10": 398.0, "PBE0-D4": 325.0}], "agreement": {"margin": 5.0, "all methods": {"on_each_member's_sign": {"agree": 3, "disagree": 0}, "on_each_pair's_order": {"agree": 2, "disagree": 0, "too_close_to_tell": 1}}, "r²SCAN-D4 against rev-vdW-DF2": {"on_each_member's_sign": {"agree": 3, "disagree": 0}, "on_each_pair's_order": {"agree": 2, "disagree": 0, "too_close_to_tell": 1}, "mean_difference": -33.3, "mean_absolute_difference_as_percent_of_the_mean_size": 9.1, "mean_absolute_difference_in_changes_between_members_as_percent_of_their_mean_size": 53.6}, "r²SCAN+rVV10 against rev-vdW-DF2": {"on_each_member's_sign": {"agree": 3, "disagree": 0}, "on_each_pair's_order": {"agree": 3, "disagree": 0}, "mean_difference": 18.3, "mean_absolute_difference_as_percent_of_the_mean_size": 5.0, "mean_absolute_difference_in_changes_between_members_as_percent_of_their_mean_size": 28.6}, "PBE0-D4 against rev-vdW-DF2": {"on_each_member's_sign": {"agree": 3, "disagree": 0}, "on_each_pair's_order": {"agree": 3, "disagree": 0}, "mean_difference": -50.0, "mean_absolute_difference_as_percent_of_the_mean_size": 13.7, "mean_absolute_difference_in_changes_between_members_as_percent_of_their_mean_size": 39.3}}}]}